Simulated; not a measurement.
{"formula": "C12H12Dy2N2O16", "space_group": "P-1", "property": "Bader charges", "method": {"name": "r²SCAN+rVV10, with Bader's analysis of the density", "program": "our DFT code", "known_error": "In our tests on ten compounds of lanthanides with 4f in the core, our DFT code's charge on the lanthanide was 0.03 to 0.08 e higher than VASP's, and no other element's differed by more."}, "notes": ["Sites are numbered by element in the order of the structure's list, and are given only where an element's atoms differ by 0.05 e or more.", "A Bader charge is not an oxidation state: in a salt it's usually smaller, and in an alloy it also counts how the atoms share the space.", "Our own script averages the atoms' charges, and gives any maximum of the density on a bond between two like atoms of a non-metal or metalloid to those atoms.", "The remaining notes are on the crystal's structure and ground state.", "Dy is calculated as trivalent, with its 4f electrons held in the core, so their moment and levels are left out. Its PAW file is pslibrary's, regenerated with an added f projector that was set by agreement with VASP.", "The gap in r²SCAN+rVV10 is usually too narrow, but the 4f levels that are left out, above all Pr's and Tb's, can really lie inside a wide gap, and make the real one narrower still."], "structure": {"cell": {"a": 6.619, "b": 7.749, "c": 9.122, "alpha": 95.53, "beta": 112.1, "gamma": 94.25}, "sites": [["N", "2i", 0.0673, 0.3758, 0.4104], ["H", "2i", 0.0204, 0.8246, 0.7814], ["H", "2i", 0.0384, 0.7774, 0.4503], ["H", "2i", 0.068, 0.435, 0.908], ["H", "2i", 0.1071, 0.239, 0.8874], ["H", "2i", 0.2391, 0.2944, 0.272], ["H", "2i", 0.2473, 0.7375, 0.6281], ["Dy", "2i", 0.379, 0.7655, 0.2153], ["C", "2i", 0.0971, 0.6778, 0.5283], ["C", "2i", 0.1253, 0.2372, 0.32], ["C", "2i", 0.1621, 0.5387, 0.4347], ["C", "2i", 0.2363, 0.0996, 0.4208], ["C", "2i", 0.3897, 0.0372, 0.9832], ["C", "2i", 0.417, 0.5304, 0.9244], ["O", "2i", -0.0048, 0.6833, 0.0951], ["O", "2i", 0.2404, 0.956, 0.3475], ["O", "2i", 0.3023, 0.5818, 0.38], ["O", "2i", 0.2804, 0.9918, 0.0614], ["O", "2i", 0.2824, 0.6263, 0.9461], ["O", "2i", 0.3148, 0.1363, 0.5702], ["O", "2i", 0.3378, 0.139, 0.8788], ["O", "2i", 0.4257, 0.4771, 0.7936]], "relaxed_in": "r²SCAN+rVV10", "starting_structure": "a measured one from the Crystallography Open Database"}, "values": {"mean_charges_e": {"N": -1.3, "H": 0.28, "Dy": 2.34, "C": 1.25, "O": -1.28}, "charges_of_unlike_sites_e": {"H1": 0.11, "H2": 0.12, "H3": 0.62, "H4": 0.65, "H5": 0.12, "H6": 0.09, "C1": 0.35, "C2": 0.32, "C3": 1.55, "C4": 1.78, "C5": 1.74, "C6": 1.74}, "mean_basin_volumes_Å3": {"N": 10.5, "H": 4.6, "Dy": 12.9, "C": 5.9, "O": 15.8}}, "ground_state": {"method": "r²SCAN+rVV10", "program": "our DFT code", "energy_above_hull_meV_per_atom": 122, "magnetic_order_without_4f_moments": "none"}, "run_times": {"this_property": ["Our DFT code, r²SCAN+rVV10 single point with Bader charges (44 atoms, 96 k-points): 39 s on 16 vCPUs (AMD EPYC)."]}}